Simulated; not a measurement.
{"formula": "KTiO(AsO4)", "space_group": "Pna2_1", "property": "the electronic and static permittivities, Born charges and optical vibrations at Γ", "method": {"name": "the dielectric response, starting from the crystal as relaxed in B3LYP", "program": "our DFT code", "run_in": "B3LYP", "as_run": ["Our DFT code calculated the response to a field and the vibrations at Γ by perturbation theory in B3LYP, for the relaxed crystal. The force constants come from a coarser k-mesh than usual, and are corrected by the change that r²SCAN shows between the two."], "by_quantity": ["birefringence: B3LYP, of the electrons alone, at long wavelengths; in size", "refractive index: B3LYP, of the electrons alone, at long wavelengths"], "in_general": "Perturbation theory gives the electronic permittivity and, except in most magnets, the Born charges. Where it can't take the ground state's functional, another stands in. Harmonic vibrations give the ions' part. Against measurements, r²SCAN's electronic permittivity was typically 5% off (HSE06's 2%), at worst 31% high or 66% low, and the top frequency 3%. Across 120 crystals, r²SCAN's static permittivity was typically 4% off below 20, and 21% above. Our DFT code gives the electrons' response and force constants. A repeat uses VASP. Our own scripts take slopes where runs give only forces or Berry phases, impose symmetry and sum rules, find the modes, and apply Gonze and Lee's formulas."}, "notes": ["Our DFT code calculated the response to a field and the vibrations at Γ by perturbation theory in B3LYP, for the relaxed crystal. The force constants come from a coarser k-mesh than usual, and are corrected by the change that r²SCAN shows between the two."], "values": {"electronic_permittivity": 3.21, "static_permittivity": 15.3, "refractive_index": 1.791, "birefringence": 0.076, "lowest_optical_vibration_at_Γ_in_cm⁻¹": 42, "highest_vibration_at_Γ_without_the_longitudinal_shift_in_cm⁻¹": 941, "highest_vibration_at_Γ_with_the_longitudinal_shift_in_cm⁻¹": 943}, "structure": {"cell": {"a": 13.282, "b": 6.645, "c": 10.893}, "sites": [["K", "4a", 0.1069, 0.2038, 0], ["K", "4a", 0.1257, 0.7808, 0.2576], ["Ti", "4a", 0.1279, 0.5068, 0.5663], ["Ti", "4a", 0.2462, 0.7707, 0.8178], ["As", "4a", 0.0019, 0.3331, 0.3077], ["As", "4a", 0.1811, 0.0086, 0.557], ["O", "4a", 0.0088, 0.5362, 0.6742], ["O", "4a", 0.0146, 0.5004, 0.4211], ["O", "4a", 0.0992, 0.82, 0.8305], ["O", "4a", 0.1059, 0.1873, 0.2879], ["O", "4a", 0.1076, 0.2093, 0.5856], ["O", "4a", 0.1094, 0.8071, 0.5217], ["O", "4a", 0.2175, 0.5595, 0.6778], ["O", "4a", 0.2206, 0.454, 0.429], ["O", "4a", 0.2407, 0.5432, 0.9347], ["O", "4a", 0.2426, 0.4667, 0.1787]], "relaxed_in": "B3LYP", "starting_structure": "a measured one from the Crystallography Open Database"}, "notes_on_the_results": {"notes": ["Electronic permittivity ε∞, with the ions held: 3.11 along a, 3.13 along b and 3.39 along c, with a mean of 3.21. Well below the gap and above the vibrations, the mean gives a refractive index of 1.791, and the birefringence is 0.076.", "Born charges in e, as means over directions, with their range over an element's sites: K +1.22 to +1.24, Ti +5.32 to +5.57, As +3.82 to +3.86, O −2.58 to −1.91.", "Static permittivity, with the ions free and the cell held: 13.0 along a, 13.2 along b and 19.8 along c, with a mean of 15.3. Of the 12.1 that the ions add to the mean, 1.14 comes from the vibration at 230 cm⁻¹ (kinetic energy 75% O, 14% As and 10% Ti). The lowest vibration that adds 0.1 or more is at 42 cm⁻¹ (51% O, 22% As and 21% Ti), and adds 0.16. The polar vibrations' mean frequency, weighted by what each adds and taken over inverse squares, is 135 cm⁻¹.", "Optical vibrations at Γ, without the longitudinal shift, run from 42 to 941 cm⁻¹, and number 189. The lowest one's kinetic energy is 51% O, 22% As and 21% Ti, and the highest one's 85% O and 10% As. With the field that a long polar wave brings, the highest frequency in any direction is 943 cm⁻¹."]}, "run_times": {"this_calculation": ["Our DFT code, B3LYP DFPT Γ-point phonons with their ground state (64 atoms, 4 k-points): 3.0 h on 32 vCPUs (AMD EPYC).", "Our DFT code, r²SCAN DFPT Γ-point phonons with their ground state, 2 runs (64 atoms): 2.5 min (4 k-points) and 18 min (12 k-points) on 16 vCPUs.", "Our DFT code, B3LYP single point (64 atoms, 4 k-points): 59 s on 16 vCPUs (AMD EPYC).", "Our DFT code, B3LYP DFPT permittivity and Born charges with their ground state (64 atoms, 4 k-points): 21 min on 32 vCPUs (Intel Xeon).", "Together these used 113 vCPU-hours."]}}